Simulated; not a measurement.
{"material": "amorphous SiO₂/largely crystalline HfO₂ with an oxide layer of Pm, at 3.6×10¹⁴ cations/cm²", "family": "thinner and thicker dipole layers between amorphous silica and largely crystalline hafnia", "design": {"dopant": "Pm", "codopant": null, "share": 50, "cations": 4}, "added_cations_1e14_per_cm2": {"Pm": 3.63}, "method": "Learned potentials made this structure. NEP89 quenched the two films, and PET-MAD relaxed them, and then, with every mass set to 25 u, melted the middle of the stack at 5000 K, held it at 3200 K for 4.5 ps, cooled it to 1400 K in 9 ps and then to 100 K, and relaxed it. r²SCAN in our DFT code at 500 eV (PAW, Γ point, dipole correction) then relaxed it for up to 12 steps, towards 0.12 eV/Å. Atoms tagged 0 stayed where the potentials put them, and those tagged 2 moved as one body. The undoped stacks' and crystalline oxides' values were calculated beforehand in our DFT code, with the same PAW files. A threshold shift is the vacuum step of a blank, which is the same stack with a layer of HfO₂, less this stack's. The learned potential is poor for open 4f shells, so it melted La in place of Pm, and only the DFT relaxation tells the two apart. There Pm is trivalent, with its 4f electrons held in the core, so their levels are left out of the gap. The blank's layer has as many cations as this one. What HSE06 adds to the blank is taken from a blank with eight. No cell was tested for whether bonds still join the silica to the hafnia.", "check_against_measurements": "At this dose the method failed its check. With La, Al and Y, mean shifts from the blank were 0.165 V off, where predicting no shift gives 0.166, though the three came out in the measured order. From the stack with no layer, which wasn't the check's zero, they were 0.05 V off. The measured values were interpolated or scaled from other doses, and the other elements and quantities are unchecked at this one. No measured shift was compared for Pm.", "limits": "There is no silicon channel, gate metal or fixed charge, and the layer was put at the interface by hand. The potentials have no explicit long-range electrostatics. PET-MAD's energies favour large dipoles more than r²SCAN's do, so it probably exaggerates differences between layers. The slab's free faces can set its gap. The melt's height is fixed by an assumed volume for each oxide, which the added thickness mostly repeats.", "note": "This is one small glass. Its step scatters from glass to glass by 0.6 to 1.2 V, depending on the layer, so only the mean of many is a prediction. A state's shares are as our DFT code divides it among the atoms, and another division would give other shares.", "caution": "Some of these results are doubtful; see the notes after them.", "zero_of_the_shifts": "The blank only adds HfO₂ to HfO₂, which should shift nothing, yet its vacuum step lies 0.21 ± 0.05 V from that of the stack with no layer, for an unknown cause. So the zero of these shifts is unsure by about that much, and those from the blank were mostly more negative than the measured ones.", "threshold_shift_of_all_cells_V": {"mean": -0.421, "standard_error": 0.082, "cells": 128, "mean_from_the_stack_with_no_layer": -0.207}, "r2SCAN": {"vacuum_step_hafnia_less_silica_eV": -0.614, "slab_gap_eV": 4.122, "highest_filled_state_shares": {"O": 0.95, "Si": 0.0, "Hf": 0.04, "Pm": 0.0}, "lowest_empty_state_shares": {"O": 0.55, "Si": 0.05, "Hf": 0.17, "Pm": 0.23}, "threshold_shift_V": -0.046, "largest_force_left_eV_per_angstrom": 0.089, "dopants": {"Pm": {"effective_coordination_number": 5.17, "oxygen_bond_angstrom": 2.359, "share_of_its_oxygens_on_Si": 0.52, "share_of_its_oxygens_on_Hf": 0.67}}, "Si_O_Si_bridges": 39, "oxygens_on_one_Si": 18, "O_O_bonds": 0}, "structure_from_the_learned_potentials": {"cell_angstrom": [10.5, 10.5, 28.0], "elements": "O O Si O O Si O O O O Si Si O Si O O Si Si Si O Si O O O Si Si O O O O Si Si O O O O Si O O O O O Si O Si Si O Si O O O O Si O O O O O O O O Si O Si Si Si O O Si O O O O O Hf O O O O O O Hf Hf Hf Hf O Hf Hf O O O O O O O Hf O Hf O O O O O O Hf O Hf Hf O O Hf O Hf O O O O O Hf Hf Hf O O Hf O O O Hf O O O Hf Hf O O Hf O O O O Hf Hf O O O Pm O O O Pm O Pm O Pm", "tags": "1001110011011110011100101001010001101000000101000011000101100111111101012112212121111221111122222121122112221122212211111111222211122122121122221111111111", "positions_angstrom": [[3.804, 8.376, 14.229], [4.109, 6.675, 7.425], [1.584, 4.051, 7.948], [7.954, 3.748, 12.292], [6.522, 3.345, 10.202], [0.882, 6.804, 11.697], [2.352, 7.379, 5.672], [8.678, 5.124, 7.565], [3.725, 1.82, 10.268], [0.763, 9.838, 10.415], [1.629, 8.667, 6.392], [3.012, 6.995, 14.103], [9.359, 0.601, 16.828], [1.782, 8.855, 9.625], [7.892, 1.292, 11.166], [1.655, 8.47, 8.018], [7.398, 9.168, 8.481], [9.315, 4.129, 15.763], [7.945, 2.945, 10.929], [5.458, 2.82, 15.069], [3.836, 0.393, 6.25], [2.869, 3.189, 7.48], [9.459, 2.424, 19.105], [0.127, 3.354, 7.784], [5.2, 1.636, 13.952], [7.943, 5.652, 6.201], [7.91, 9.407, 5.381], [3.451, 3.562, 16.674], [6.96, 10.434, 7.561], [0.27, 2.431, 11.545], [5.672, 6.67, 7.845], [6.789, 10.482, 5.94], [5.194, 10.15, 5.7], [3.246, 9.629, 9.82], [6.588, 0.856, 13.802], [5.534, 3.272, 6.606], [7.972, 6.579, 15.303], [0.074, 8.82, 5.904], [6.182, 8.06, 8.54], [6.534, 6.389, 6.513], [7.602, 4.289, 5.329], [2.514, 9.981, 5.998], [3.943, 3.288, 6.251], [5.646, 0.154, 10.118], [9.007, 8.393, 6.107], [7.038, 10.432, 10.939], [3.984, 0.674, 7.855], [2.973, 6.073, 6.419], [8.116, 2.613, 7.232], [3.692, 1.853, 5.496], [1.672, 4.034, 9.61], [1.655, 7.393, 10.377], [9.042, 3.619, 8.08], [3.614, 4.779, 5.596], [7.008, 1.477, 5.296], [6.675, 6.019, 11.216], [8.846, 6.849, 5.554], [9.865, 7.471, 11.789], [0.668, 5.181, 11.696], [8.65, 8.45, 7.705], [5.913, 5.393, 8.813], [4.149, 0.436, 9.476], [8.946, 3.385, 9.689], [1.152, 3.72, 11.133], [3.942, 3.002, 11.365], [5.941, 4.852, 10.3], [3.932, 5.679, 13.716], [4.476, 4.491, 10.918], [7.038, 2.917, 6.066], [7.975, 9.509, 9.921], [1.665, 5.462, 7.17], [2.515, 3.349, 12.062], [0.46, 6.018, 22.698], [9.327, 5.617, 15.121], [0.153, 3.868, 18.314], [8.1, 7.759, 20.689], [5.38, 0.764, 20.884], [6.796, 5.534, 15.597], [8.144, 2.508, 22.644], [4.138, 8.321, 16.884], [0.454, 2.518, 22.703], [5.351, 8.058, 18.412], [8.603, 7.798, 18.357], [3.348, 9.809, 15.556], [7.888, 7.537, 11.905], [0.453, 9.521, 22.704], [6.852, 4.259, 22.271], [3.428, 4.322, 18.514], [7.032, 9.318, 12.113], [6.943, 9.293, 18.419], [4.092, 6.252, 19.022], [5.496, 4.33, 17.883], [8.1, 4.257, 20.686], [8.144, 9.504, 22.65], [5.379, 4.264, 20.881], [1.602, 7.769, 22.275], [0.129, 0.766, 20.887], [0.071, 9.682, 16.102], [2.85, 7.775, 20.688], [1.792, 7.189, 12.977], [1.79, 10.043, 17.271], [8.1, 0.756, 20.691], [5.379, 7.767, 20.883], [6.889, 2.44, 18.664], [2.802, 0.849, 18.555], [0.127, 7.769, 20.888], [4.264, 2.515, 21.17], [6.85, 7.76, 22.274], [4.009, 9.514, 19.138], [8.127, 7.804, 16.311], [1.6, 0.769, 22.278], [8.149, 6.003, 22.644], [9.515, 2.513, 21.172], [1.641, 5.272, 18.283], [5.703, 2.512, 22.698], [2.895, 9.52, 22.648], [4.051, 0.816, 16.966], [8.65, 2.959, 14.894], [7.31, 4.552, 18.695], [8.095, 1.071, 15.097], [5.391, 2.378, 17.174], [9.447, 10.312, 14.314], [10.472, 8.03, 17.215], [8.07, 0.717, 18.486], [2.851, 4.267, 20.685], [2.9, 6.019, 22.639], [2.898, 2.522, 22.647], [9.517, 6.013, 21.172], [7.654, 7.024, 13.733], [1.652, 2.544, 18.518], [9.387, 5.905, 19.047], [9.513, 9.516, 21.175], [6.849, 0.759, 22.275], [9.364, 9.57, 19.096], [5.707, 6.013, 22.695], [4.267, 6.016, 21.166], [6.853, 6.573, 18.53], [0.129, 4.264, 20.887], [6.867, 0.98, 16.679], [1.508, 9.902, 14.703], [1.605, 4.266, 22.273], [4.263, 9.516, 21.174], [5.702, 9.512, 22.702], [2.85, 0.773, 20.692], [4.176, 2.396, 19.041], [2.374, 4.238, 14.93], [2.255, 6.468, 15.467], [8.67, 4.175, 17.264], [3.896, 0.767, 14.24], [6.191, 4.733, 13.605], [0.338, 3.741, 16.22], [2.054, 7.578, 18.204], [4.936, 2.545, 12.579], [0.434, 0.304, 12.389]]}, "structure_after_r2SCAN": {"cell_angstrom": [10.5, 10.5, 28.0], "elements": "O O Si O O Si O O O O Si Si O Si O O Si Si Si O Si O O O Si Si O O O O Si Si O O O O Si O O O O O Si O Si Si O Si O O O O Si O O O O O O O O Si O Si Si Si O O Si O O O O O Hf O O O O O O Hf Hf Hf Hf O Hf Hf O O O O O O O Hf O Hf O O O O O O Hf O Hf Hf O O Hf O Hf O O O O O Hf Hf Hf O O Hf O O O Hf O O O Hf Hf O O Hf O O O O Hf Hf O O O Pm O O O Pm O Pm O Pm", "tags": "1001110011011110011100101001010001101000000101000011000101100111111101012112212121111221111122222121122112221122212211111111222211122122121122221111111111", "positions_angstrom": [[3.66, 8.52, 13.879], [4.109, 6.675, 7.425], [1.584, 4.051, 7.948], [7.784, 3.796, 12.222], [6.414, 3.316, 10.132], [0.71, 6.815, 11.607], [2.352, 7.379, 5.672], [8.678, 5.124, 7.565], [3.543, 1.797, 10.248], [0.701, 9.837, 10.352], [1.629, 8.667, 6.392], [2.925, 7.109, 13.908], [9.314, 0.692, 16.482], [1.738, 8.852, 9.619], [7.85, 1.306, 11.085], [1.655, 8.47, 8.018], [7.398, 9.168, 8.481], [9.293, 4.193, 15.416], [7.835, 2.963, 10.882], [5.486, 2.928, 14.797], [3.836, 0.393, 6.25], [2.869, 3.189, 7.48], [9.39, 2.541, 18.74], [0.127, 3.354, 7.784], [5.177, 1.763, 13.685], [7.943, 5.652, 6.201], [7.91, 9.407, 5.381], [3.392, 3.67, 16.3], [6.96, 10.434, 7.561], [0.188, 2.455, 11.499], [5.672, 6.67, 7.845], [6.789, 10.482, 5.94], [5.194, 10.15, 5.7], [3.209, 9.605, 9.817], [6.535, 0.952, 13.472], [5.534, 3.272, 6.606], [7.925, 6.612, 15.043], [0.074, 8.82, 5.904], [6.182, 8.06, 8.54], [6.534, 6.389, 6.513], [7.602, 4.289, 5.329], [2.514, 9.981, 5.998], [3.943, 3.288, 6.251], [5.574, 0.223, 10.098], [9.007, 8.393, 6.107], [6.939, 10.467, 10.941], [3.984, 0.674, 7.855], [2.973, 6.073, 6.419], [8.116, 2.613, 7.232], [3.692, 1.853, 5.496], [1.65, 4.039, 9.602], [1.569, 7.382, 10.337], [9.042, 3.619, 8.08], [3.614, 4.779, 5.596], [7.008, 1.477, 5.296], [6.461, 5.991, 11.209], [8.846, 6.849, 5.554], [9.689, 7.453, 11.621], [0.503, 5.191, 11.609], [8.65, 8.45, 7.705], [5.913, 5.393, 8.813], [4.069, 0.436, 9.477], [8.877, 3.427, 9.68], [1.048, 3.747, 11.099], [3.784, 3.058, 11.244], [5.81, 4.811, 10.259], [3.841, 5.795, 13.508], [4.275, 4.499, 10.669], [7.038, 2.917, 6.066], [7.906, 9.505, 9.946], [1.665, 5.462, 7.17], [2.414, 3.431, 12.053], [0.353, 6.153, 22.324], [9.284, 5.688, 14.784], [0.094, 3.995, 17.975], [7.993, 7.894, 20.315], [5.273, 0.899, 20.51], [6.794, 5.543, 15.417], [8.038, 2.642, 22.269], [4.09, 8.458, 16.524], [0.348, 2.653, 22.329], [5.29, 8.187, 18.07], [8.543, 7.915, 18.031], [3.281, 9.962, 15.233], [7.715, 7.561, 11.704], [0.346, 9.656, 22.33], [6.745, 4.394, 21.896], [3.352, 4.449, 18.142], [6.842, 9.305, 12.055], [6.875, 9.409, 18.053], [4.001, 6.394, 18.633], [5.409, 4.45, 17.548], [7.993, 4.391, 20.311], [8.038, 9.639, 22.275], [5.272, 4.399, 20.506], [1.495, 7.904, 21.901], [0.023, 0.901, 20.513], [0.001, 9.766, 15.788], [2.743, 7.91, 20.314], [1.57, 7.175, 12.928], [1.752, 10.115, 16.908], [7.993, 0.89, 20.317], [5.272, 7.902, 20.508], [6.828, 2.578, 18.318], [2.727, 0.956, 18.197], [0.021, 7.903, 20.514], [4.157, 2.649, 20.796], [6.744, 7.894, 21.899], [3.922, 9.65, 18.765], [8.1, 7.88, 15.99], [1.493, 0.904, 21.904], [8.042, 6.138, 22.27], [9.408, 2.648, 20.798], [1.566, 5.409, 17.917], [5.596, 2.647, 22.324], [2.789, 9.655, 22.274], [3.99, 0.938, 16.625], [8.689, 2.974, 14.58], [7.245, 4.684, 18.307], [8.039, 1.136, 14.783], [5.328, 2.495, 16.864], [9.349, 10.328, 14.0], [10.438, 8.137, 16.923], [8.012, 0.845, 18.135], [2.744, 4.402, 20.31], [2.794, 6.154, 22.265], [2.791, 2.657, 22.272], [9.41, 6.148, 20.797], [7.479, 7.023, 13.512], [1.583, 2.666, 18.146], [9.277, 6.01, 18.678], [9.406, 9.65, 20.801], [6.742, 0.894, 21.901], [9.283, 9.714, 18.731], [5.6, 6.147, 22.32], [4.161, 6.15, 20.792], [6.772, 6.7, 18.172], [0.022, 4.398, 20.512], [6.814, 1.082, 16.357], [1.424, 10.121, 14.36], [1.498, 4.401, 21.899], [4.156, 9.651, 20.799], [5.595, 9.647, 22.327], [2.744, 0.908, 20.317], [4.086, 2.515, 18.676], [2.27, 4.416, 14.66], [2.273, 6.625, 15.346], [8.656, 4.24, 16.913], [3.882, 0.881, 13.936], [6.055, 4.861, 13.453], [0.333, 3.856, 15.849], [2.08, 7.651, 17.709], [4.89, 2.73, 12.384], [0.374, 0.348, 12.284]]}, "notes_on_the_results": {"known_limit": "Where our DFT code holds a lanthanide's 4f shell in the core, it uses pslibrary's PAW files with an added f projector. That projector was set by agreement with VASP, so a repeat in VASP isn't wholly independent. "}, "run_times": ["melt and quench of 2 cells with the learned potential PET-MAD, 64 runs (154 atoms): 2,827 to 5,290 s each on 4 vCPUs (AMD EPYC).", "r²SCAN relaxation in our DFT code, 128 runs (154 atoms): 116 to 854 s each on 16 vCPUs (AMD EPYC, Intel Xeon).", "HSE06 single point in our DFT code, 4 runs (154 atoms): 492 to 603 s each on 16 vCPUs (AMD EPYC)."]}